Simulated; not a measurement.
{"formula": "CuGaZrSe3", "space_group": "Cmcm", "property": "lattice thermal conductivity", "of": {"temperature_K": 300}, "method": {"name": "harmonic phonons by finite displacements in r²SCAN", "program": "Our DFT code for the forces and phonopy 4.13 for the interpolation, with our own scripts for the force constants and sums", "known_error": "In our tests of r²SCAN, 11 of 136 crystals with a measured structure had an imaginary mode, and in 7 crystals whose lowest mode was at 20i to 73i cm⁻¹, VASP's lay within 9 cm⁻¹ of it."}, "notes": ["The remaining notes are on the crystal's structure and ground state.", "r²SCAN puts Cu's and Ag's filled d levels too high, so such a compound's gap is typically 0.6 to 1.1 eV too narrow, and can close."], "caution": "Some of these results are doubtful; see the notes after them.", "values": {"conductivity_W_per_m_K": null}, "structure": {"cell": {"a": 3.827, "b": 13.729, "c": 10.093}, "sites": [["Cu", "4c", 0, 0.4672, 0.25], ["Ga", "4c", 0, 0.7546, 0.25], ["Zr", "4a", 0, 0, 0], ["Se", "4c", 0, 0.0774, 0.25], ["Se", "8f", 0, 0.3658, 0.0568]], "relaxed_in": "r²SCAN", "starting_structure": "a calculated one from the Alexandria database"}, "ground_state": {"method": "r²SCAN", "program": "our DFT code", "energy_above_hull_meV_per_atom": 135, "magnetic_order": "none"}, "notes_on_the_results": {"notes": ["No conductivity was calculated, since the Boltzmann equation needs every phonon to be real.", "There are imaginary modes at 6 of the 6 wavevectors that were calculated. The lowest calculated mode is 32i cm⁻¹ at Γ. It has 81% of its kinetic energy on Ga and 14% on Se, and moves the atoms mostly along a. Ga moves furthest. So the crystal would distort at 0 K, unless zero-point motion prevents it. Heat can make such a structure stable, which harmonic phonons can't show."]}, "run_times": {"this_property": ["Our DFT code, r²SCAN single point (12 atoms, 192 k-points): 44 s on 4 vCPUs (Intel Xeon).", "Our DFT code, r²SCAN single point, 56 runs: from 12 s (12 atoms, 192 k-points) to 2.1 min (24 atoms, 96 k-points) on 16 vCPUs, summing to 53 min.", "Our DFT code, r²SCAN DFPT permittivity and Born charges with their ground state (12 atoms, 160 k-points, 640-point k-mesh for the density and further k-points of its own for the field's response): 87 s on 16 vCPUs (AMD EPYC).", "phonopy, phonon spectrum and thermal properties from given force constants (12 atoms): 6 s on 4 vCPUs (AMD EPYC).", "phonopy, phonon density of states from given force constants (12 atoms): 5 s on 4 vCPUs (AMD EPYC).", "Together these used 15 vCPU-hours."]}}